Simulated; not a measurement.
{"material": "amorphous Si₄₂Al₂₃Zr₂₃B₁₂ oxide", "nominal_atomic_percent": {"Al": 8.14, "B": 4.25, "O": 64.6, "Si": 14.87, "Zr": 8.14}, "how_its_cells_were_made": "The learned potential PET-MAD-S 1.6 cooled 6 melts of about 98 atoms (starting temperature 4000 to 4500 K) at 110 to 120 K/ps, with its pressure corrected to DFT's, to 45% of their starting temperature, and then to 300 K in a few ps. VASP, in r²SCAN+rVV10 without spin, then relaxed each glass's atoms and volume at 0 K. Springs kept the hot anions from pairing. So fast a quench leaves more disorder than a real glass has, and the composition may really crystallise or unmix.", "caution": "Some of these results are doubtful; see the notes after them.", "cell": "Number 4 of 6. One cell's values scatter about the glass's.", "atoms_in_the_cell": {"Al": 8, "B": 4, "O": 64, "Si": 15, "Zr": 8}, "structure": {"method": "A learned potential's quench, last relaxed in r²SCAN+rVV10 by our DFT code.", "cubic_cell_side_angstrom": 11.035, "positions_angstrom": {"Al": [[2.52, 5.71, 7.4], [7.47, 2.77, 7.41], [4.88, 1.26, 2.79], [2.66, 3.26, 3.94], [2.26, 9.14, 4.16], [10.49, 2.32, 2.97], [6.55, 5.67, 10.55], [9.42, 5.18, 4.11]], "B": [[0.68, 10.92, 4.26], [1.56, 3.28, 6.82], [9.16, 9.38, 7.03], [4.92, 10.11, 4.74]], "O": [[1.34, 0.47, 7.0], [0.34, 2.95, 7.3], [4.29, 0.23, 7.2], [3.66, 9.71, 5.12], [8.63, 5.98, 5.61], [1.32, 6.32, 6.35], [5.98, 10.23, 5.6], [6.52, 6.03, 1.22], [4.12, 6.54, 7.31], [1.88, 0.46, 4.16], [7.13, 3.88, 6.08], [10.92, 6.01, 4.1], [1.04, 4.72, 0.99], [3.18, 0.31, 9.94], [6.57, 10.73, 8.38], [6.49, 10.2, 0.7], [1.19, 7.36, 1.5], [2.55, 9.42, 2.41], [10.53, 0.5, 3.72], [1.99, 2.74, 5.57], [0.63, 9.62, 4.63], [6.74, 8.24, 2.78], [2.1, 2.3, 0.31], [9.11, 9.14, 4.0], [6.02, 2.79, 8.32], [8.44, 6.03, 10.07], [8.27, 8.6, 6.58], [6.73, 6.27, 7.43], [4.27, 9.11, 10.96], [3.01, 8.77, 8.9], [10.18, 2.02, 1.31], [9.6, 3.52, 3.79], [10.48, 1.11, 9.81], [10.81, 5.17, 9.35], [8.54, 10.87, 2.19], [3.98, 0.75, 1.36], [8.53, 4.46, 7.99], [10.04, 10.15, 7.45], [3.21, 4.0, 2.14], [8.38, 8.73, 9.63], [1.61, 9.55, 11.03], [9.28, 3.35, 10.27], [4.53, 2.53, 10.45], [8.09, 1.11, 11.01], [8.74, 1.64, 7.32], [4.97, 5.09, 9.6], [5.49, 8.67, 7.68], [1.21, 2.77, 2.85], [8.56, 7.72, 1.0], [8.29, 6.32, 3.22], [2.19, 6.24, 9.0], [6.84, 3.94, 10.54], [10.89, 9.63, 1.96], [10.64, 7.62, 10.4], [2.51, 4.0, 7.44], [2.14, 7.4, 4.05], [4.01, 2.08, 4.06], [2.35, 5.02, 4.19], [4.32, 7.38, 2.45], [6.03, 7.39, 10.04], [6.48, 1.46, 2.15], [5.09, 10.53, 3.43], [3.12, 6.41, 0.25], [5.87, 7.47, 5.32]], "Si": [[5.56, 3.51, 9.68], [1.84, 3.4, 1.44], [9.07, 7.57, 10.51], [2.94, 9.77, 10.13], [7.38, 0.48, 1.28], [9.74, 10.18, 2.96], [7.72, 5.2, 6.72], [1.31, 6.18, 4.78], [7.48, 7.01, 1.97], [9.54, 1.88, 10.89], [9.31, 4.7, 9.44], [3.48, 1.48, 0.0], [1.25, 8.99, 1.46], [5.54, 10.29, 7.21], [5.51, 7.21, 6.85]], "Zr": [[2.8, 6.17, 2.28], [6.56, 9.35, 9.83], [3.98, 7.04, 9.63], [7.78, 7.84, 4.67], [10.57, 1.18, 7.84], [2.83, 0.84, 5.94], [4.86, 9.14, 1.9], [0.99, 6.18, 10.58]]}}, "density": {"method": "The volume that VASP's r²SCAN+rVV10 gave after the learned potential's quench.", "known_error": "It was 4% from the measured density (root mean square) in 45 oxide glasses and dense films.", "g_per_cm3": 3.01}, "thermal_conductivity": {"method": "Calculated by the harmonic theory of Allen and Feldman, in r²SCAN+rVV10 without spin, by our plane-wave PAW DFT code. That relaxed the cell's atoms again at its volume, to 0.003 eV/Å, and found its force constants by perturbation theory, at 500 eV and Γ. They were interpolated to 4×4×4 wavevectors, with the long-ranged forces of the Born charges. A mode's diffusivity sums its couplings to the others by the heat flux, and we gave that sum's delta function a Gaussian's standard deviation of 1.4 meV, which is four spacings of the lower half of the modes. The modes have Bose–Einstein statistics, and the structure is frozen at every temperature. Anharmonicity, the long free paths of sound waves, any electrons' heat and a film's interfaces are left out.", "known_error": "It usually reads low, and it failed its check on films. For about 55 bulk oxide glasses at room temperature, it gave a median 0.8 of the measured value, and 0.65 to 1.1 for eight in ten. About a quarter of those were measured as diffusivities, which we multiplied by our own heat capacities. For 19 oxide and nitride films the median was 0.8 too, but that range was 0.5 to 1.6, and it predicted the changes between one laboratory's films no better than assuming none. In–Zn and In–Ga–Zn oxides read 0.45 to 0.75, and no oxide of Hf or Zr could be checked. Other temperatures are nearly unchecked, and the cold values can be much lower still, as Si₃N₄'s was at 100 K.", "at_300_k_w_per_m_k": 0.749, "along_x_y_and_z_at_300_k_w_per_m_k": [0.785, 0.751, 0.71], "by_temperature_w_per_m_k": {"100 K": 0.39, "150 K": 0.531, "200 K": 0.628, "250 K": 0.697, "300 K": 0.749, "400 K": 0.818, "500 K": 0.86, "600 K": 0.888}}, "dielectric_response": {"method": "Perturbation theory in r²SCAN+rVV10 by our DFT code, on a shifted 2×2×2 mesh, with the ions' part from the harmonic modes at Γ. One soft mode can dominate that part in a cell.", "known_error": "These weren't themselves checked against measurements. In 356 oxide cells both constants were a median 2% above those of a method in VASP, whose static constant erred by about 25% against measured oxides. That one was 1.6 to 1.8 times too high for five of nine films with much La or Zr, and only 0.4 to 0.6 of the four highest measured constants, those of Nb₂O₅, SrTa₂O₆, LaLuO₃ and a bismuth borate.", "electronic_dielectric_constant": 2.73, "static_dielectric_constant": 7.29, "mean_born_charges_e": {"Al": 2.77, "B": 2.08, "O": -1.8, "Si": 3.29, "Zr": 4.46}}, "notes_on_the_results": {"caution": ["In this cell, as last relaxed in r²SCAN+rVV10 by our DFT code, boron has only two neighbours within 2 Å at 1 of 4 sites. The learned potential's fast quench often leaves such atoms, which a real glass needn't have. In r²SCAN+rVV10, cells with them typically have a harmonic mode at 1,800 to 2,100 cm⁻¹, which cells without them lack."]}, "run_times": ["r²SCAN+rVV10 relaxation, perturbation theory with a field and Allen–Feldman sums in our DFT code (99 atoms): 374 s on 16 vCPUs (AMD EPYC)."]}